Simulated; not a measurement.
{"formula": "ZnBe2S3", "space_group": "Fdd2", "property": "Seebeck coefficient against doping and temperature", "of": {"carriers": "electrons"}, "method": {"name": "Boltzmann equation at a constant relaxation time, on HSE06's bands with spin–orbit coupling, as our own script fitted them to its levels and r²SCAN's", "program": "The DFT code and BoltzTraP2 26.3.1", "known_error": "In our only tests with gaps over 1 eV in r²SCAN, on three oxides and TiCoSb, whose gaps reach 2.2 eV, it fell short of all 14 measured coefficients, typically by a third. Our checks add no k-points between the lines that a note describes, so a value can occasionally be off by several times what they show, above all where many bands cross near an edge, as in a supercell."}, "notes": ["Each mass is that of one parabolic band with as many electrons and the same conductivity or Seebeck coefficient.", "The values without an axis are for grains of all orientations side by side.", "While one sign of carrier conducts, the coefficient depends on how the relaxation time changes with energy, and not on its length. The second set of values has scattering in proportion to the density of states, which in doped crystals missed measurements by more, nearly always falling short, and sometimes had the wrong sign.", "Doping only moves the Fermi level in the static crystal's bands, which is crude at 10²¹ per cm³. Phonon drag and polarons are left out, and whether the crystal can be so doped or so heated isn't calculated.", "The remaining notes are on the crystal's structure and ground state.", "The gap in r²SCAN is typically 20 to 30% too narrow, by our tests."], "values": {"net_doping_per_cm3": [1e+18, 1e+19, 1e+20, 1e+21], "seebeck_coefficient_microvolt_per_K": {"300 K": [-393, -209, -101, -30], "600 K": [-528, -336, -174, -58], "900 K": [-605, -409, -227, -82]}, "seebeck_coefficient_with_scattering_by_density_of_states_microvolt_per_K": {"300 K": [-330, -144, -31, -17], "600 K": [-427, -234, -87, -33], "900 K": [-500, -305, -139, -47]}, "seebeck_coefficient_by_axis_microvolt_per_K": {"a": {"300 K": [-389, -204, -93, -29], "600 K": [-518, -325, -165, -57], "900 K": [-595, -399, -219, -84]}, "b": {"300 K": [-389, -204, -92, -29], "600 K": [-517, -324, -164, -55], "900 K": [-594, -398, -217, -78]}, "c": {"300 K": [-410, -231, -125, -33], "600 K": [-567, -373, -199, -61], "900 K": [-636, -439, -249, -83]}}, "conductivity_over_relaxation_time_1e18_per_ohm_m_s": {"300 K": [0.072, 0.72, 6.8, 61], "600 K": [0.069, 0.69, 6.7, 60], "900 K": [0.066, 0.66, 6.5, 59]}, "conductivity_over_relaxation_time_by_axis_1e18_per_ohm_m_s": {"a": {"300 K": [0.087, 0.86, 7.5, 59], "600 K": [0.078, 0.77, 7.1, 59], "900 K": [0.071, 0.71, 6.8, 58]}, "b": {"300 K": [0.093, 0.91, 8.0, 61], "600 K": [0.083, 0.82, 7.5, 60], "900 K": [0.075, 0.75, 7.1, 59]}, "c": {"300 K": [0.038, 0.38, 5.0, 62], "600 K": [0.046, 0.47, 5.3, 61], "900 K": [0.052, 0.53, 5.5, 59]}}, "fermi_level_above_the_conduction_band_bottom_eV": {"300 K": [-0.05, 0.02, 0.14, 0.44], "600 K": [-0.17, -0.04, 0.11, 0.43], "900 K": [-0.31, -0.13, 0.07, 0.42]}, "conductivity_mass_in_electron_masses": {"300 K": [0.39, 0.39, 0.41, 0.46], "600 K": [0.41, 0.41, 0.42, 0.47], "900 K": [0.43, 0.43, 0.44, 0.48]}, "seebeck_mass_in_electron_masses": {"300 K": [0.46, 0.48, 0.78, 1.0], "600 K": [0.66, 0.68, 0.82, 0.98], "900 K": [0.79, 0.8, 0.87, 0.95]}, "highest_power_factor_over_relaxation_time_1e10_W_per_m_K2_s": {"300 K": 7.4, "600 K": 24, "900 K": 45}, "doping_at_that_power_factor_per_cm3": {"300 K": 2e+20, "600 K": 3e+20, "900 K": 5e+20}, "seebeck_coefficient_at_that_power_factor_microvolt_per_K": {"300 K": -79, "600 K": -106, "900 K": -125}, "with_a_coefficient_of_at_least_100_microvolt_per_K": {"highest_power_factor_over_relaxation_time_1e10_W_per_m_K2_s": {"300 K": 6.9}, "doping_at_that_power_factor_per_cm3": {"300 K": 1e+20}, "seebeck_coefficient_at_that_power_factor_microvolt_per_K": {"300 K": -101}}, "gap_of_these_bands_eV": 4.07}, "structure": {"cell": {"a": 7.148, "b": 21.424, "c": 10.031}, "sites": [["Zn", "16b", 0.0017, 0.1696, 0], ["Be", "8a", 0, 0, 0.0005], ["Be", "8a", 0, 0, 0.4999], ["Be", "16b", 0.0009, 0.1656, 0.4991], ["S", "16b", 0.0018, 0.2576, 0.1332], ["S", "16b", 0.0161, 0.4212, 0.6233], ["S", "16b", 0.0162, 0.0825, 0.6174]], "relaxed_in": "r²SCAN", "starting_structure": "a calculated one from the Alexandria database"}, "ground_state": {"method": "r²SCAN", "program": "dft", "energy_above_hull_meV_per_atom": 19, "magnetic_order": "none"}, "notes_on_the_results": {"notes": ["The bands are r²SCAN's, corrected by a fit to HSE06's own levels at 36 k-points. Near the edges the fit misses a point that is left out of it by about 2 meV, on average.", "The bands have a gap of 4.07 eV, against a gap of 3.53 eV in r²SCAN with spin–orbit coupling.", "Within 0.3 eV of their bottom, the conduction bands have minima at Γ (one valley) and at the zone-boundary point k = (0, 0, 1) (one valley, shared by 2 bands, 0.12 eV higher). Here k is in the reciprocal axes of the conventional cell. Valleys with a barrier of under 15 meV between them count as one. Where two bands cross, the interpolation can make the crossing look like a valley.", "The sums count the calculated bands' states within 1.2 eV of the band edges, with BoltzTraP2's limit on the Fermi function's argument (fd._FD_XMAX) set to 60. For the second set, our script finds the mean squared velocity at each energy in bins of 0.005 meV, on up to eight randomly shifted k-meshes.", "BoltzTraP2 interpolated the bands from 941 k-points that symmetry leaves distinct, and misses further points near the edges by about 1 meV. The crystal's lattice planes lie up to 10.7 Å apart, so each k-point near a band edge was put on a line of 16 across the zone, at right angles to those planes. As a check, the sums were repeated with lines of half as many, and with a Fourier series that is smoother from one line to the next, each time with other random shifts. That changes the given tables of Seebeck coefficients and conductivities by 3% or less, with a coefficient's size taken as at least 86 μV/K and at most 500.", "The highest power factor is sought among the dopings of 10¹⁷ to 10²¹ per cm³ that give the coefficient the carriers' own sign, and leave the Fermi level within 0.5 eV of the gap. At 300 K its coefficient is under 100 μV/K in size, so the carriers' own conduction of heat would leave a poor thermoelectric."]}, "run_times": {"this_property": ["r²SCAN+SOC single point with band energies, 14 runs (24 atoms, 32 k-points): from 20 s (bands at 6 k-points) to 4.6 min (bands at 93 k-points) on 16 vCPUs, summing to 29 min.", "Gaussian-process model of a hybrid's correction to the bands, 3 runs: 3 s each on 4 vCPUs (AMD EPYC), summing to 9 s.", "HSE06+SOC single point with band energies, 3 runs (24 atoms, 15 k-points, light settings): from 3.2 min to 3.5 min (both of those: bands at 9 k-points) on 32 vCPUs (AMD EPYC), summing to 10 min.", "BoltzTraP2, band interpolation and Boltzmann transport, 3 runs (24 atoms, 28 bands): from 20 s (489 irreducible k-points) to 34 s (941 irreducible k-points) on 4 vCPUs (AMD EPYC), summing to 79 s.", "BoltzTraP2, band interpolation and search for valleys (24 atoms, 28 bands, 299 irreducible k-points): 4 s on 4 vCPUs (AMD EPYC).", "Together these used 13 vCPU-hours."]}}